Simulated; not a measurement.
{"series": "decomposition of an adsorbed fragment, as the reaction changes (crystal: 4H-SiC; face: (11-20); cover of the other sites: H; site: two bonded surface atoms; other atom's group: nothing)", "what_changes": "the reaction", "about": "These values are gathered from the members' own records, and the series may have further members that aren't given here. A pair of members is compared in the methods that have both. The methods disagree on it if two put it in opposite orders, each by more than any stated margin, and it's otherwise too close to tell if one is within that margin. Signs are counted likewise. A percentage is null where the mean size is within the margin. Agreement between methods doesn't show that they're right.", "quantities": [{"quantity": "the barrier from the lowest earlier minimum on the surface to the saddle, in eV", "methods_and_checks": ["Plane-wave PAW DFT on slabs in the DFT code, with no zero-point terms. A learned potential proposed the structures, r²SCAN+rVV10 converged them, and any other method is a single point on those. This sort of step missed our check against measurements. Against a barrier that we estimated from the measured lifetime of SiH₃ on Si(001) and an assumed prefactor, with zero-point terms added and the lowest of our mechanisms, r²SCAN+rVV10 was 0.34 eV too low (36% of its size). On the same structures the error was 0.34 eV (37%) in HSE06-D3(BJ), 0.53 eV (56%) in rev-vdW-DF2, 0.40 eV (43%) in RPBE. RPBE has no dispersion term, so can put a state that dispersion binds, as it does a large adsorbed molecule, far too high. The methods' agreement is therefore also counted without it. A value “on a cluster” is a hybrid's on the slab, corrected to the named method on a cluster that is cut from it, and so isn't independent of that hybrid's."], "members": [{"member": "BH₂* → BH* + H*, at two bonded surface atoms (Si–BH₂ and bare C)", "note": "Its own record says why its value may be off, so it's left out here."}, {"member": "CH₃* → CH₂* + H*, at two bonded surface atoms (Si–CH₃ and bare C)", "r²SCAN+rVV10": 1.91, "CCSD(T) on a cluster": 1.98, "HSE06-D3(BJ)": 1.92, "rev-vdW-DF2": 1.81, "RPBE": 1.86, "ωB97M-V": 2.02}, {"member": "NH₂* → NH* + H*, at two bonded surface atoms (Si–NH₂ and bare C)", "r²SCAN+rVV10": 2.23, "CCSD(T) on a cluster": 2.34, "HSE06-D3(BJ)": 2.26, "rev-vdW-DF2": 2.08, "RPBE": 2.09, "ωB97M-V": 2.36}, {"member": "PH₂* → PH* + H*, at two bonded surface atoms (Si–PH₂ and bare C)", "r²SCAN+rVV10": 1.02, "CCSD(T) on a cluster": 1.07, "HSE06-D3(BJ)": 1.01, "rev-vdW-DF2": 0.91, "RPBE": 0.95, "ωB97M-V": 1.12}, {"member": "SiH₃* → SiH₂* + H*, at two bonded surface atoms (Si–SiH₃ and bare C)", "r²SCAN+rVV10": 1.19, "CCSD(T) on a cluster": 1.27, "HSE06-D3(BJ)": 1.16, "rev-vdW-DF2": 1.09, "RPBE": 1.13, "ωB97M-V": 1.29}], "agreement": {"margin": 0.03, "all methods but CCSD(T) on a cluster and RPBE": {"on_each_member's_sign": {"agree": 4, "disagree": 0}, "on_each_pair's_order": {"agree": 6, "disagree": 0}}, "all methods": {"on_each_member's_sign": {"agree": 4, "disagree": 0}, "on_each_pair's_order": {"agree": 6, "disagree": 0}}, "HSE06-D3(BJ) against r²SCAN+rVV10": {"on_each_member's_sign": {"agree": 4, "disagree": 0}, "on_each_pair's_order": {"agree": 6, "disagree": 0}, "mean_difference": 0.0, "mean_absolute_difference_as_percent_of_the_mean_size": 1.3, "mean_absolute_difference_in_changes_between_members_as_percent_of_their_mean_size": 4.6}, "rev-vdW-DF2 against r²SCAN+rVV10": {"on_each_member's_sign": {"agree": 4, "disagree": 0}, "on_each_pair's_order": {"agree": 6, "disagree": 0}, "mean_difference": -0.115, "mean_absolute_difference_as_percent_of_the_mean_size": 7.2, "mean_absolute_difference_in_changes_between_members_as_percent_of_their_mean_size": 3.7}, "ωB97M-V against r²SCAN+rVV10": {"on_each_member's_sign": {"agree": 4, "disagree": 0}, "on_each_pair's_order": {"agree": 6, "disagree": 0}, "mean_difference": 0.11, "mean_absolute_difference_as_percent_of_the_mean_size": 6.9, "mean_absolute_difference_in_changes_between_members_as_percent_of_their_mean_size": 2.3}, "CCSD(T) on a cluster against r²SCAN+rVV10": {"on_each_member's_sign": {"agree": 4, "disagree": 0}, "on_each_pair's_order": {"agree": 6, "disagree": 0}, "mean_difference": 0.0775, "mean_absolute_difference_as_percent_of_the_mean_size": 4.9, "mean_absolute_difference_in_changes_between_members_as_percent_of_their_mean_size": 4.4}, "RPBE against r²SCAN+rVV10": {"on_each_member's_sign": {"agree": 4, "disagree": 0}, "on_each_pair's_order": {"agree": 6, "disagree": 0}, "mean_difference": -0.08, "mean_absolute_difference_as_percent_of_the_mean_size": 5.0, "mean_absolute_difference_in_changes_between_members_as_percent_of_their_mean_size": 6.4}}}, {"quantity": "the largest rise on the whole way from the reactants to the products, any desorption included, in eV", "methods_and_checks": ["Plane-wave PAW DFT on slabs in the DFT code, with no zero-point terms. A learned potential proposed the structures, r²SCAN+rVV10 converged them, and any other method is a single point on those. This sort of step missed our check against measurements. Against a barrier that we estimated from the measured lifetime of SiH₃ on Si(001) and an assumed prefactor, with zero-point terms added and the lowest of our mechanisms, r²SCAN+rVV10 was 0.34 eV too low (36% of its size). On the same structures the error was 0.34 eV (37%) in HSE06-D3(BJ), 0.53 eV (56%) in rev-vdW-DF2, 0.40 eV (43%) in RPBE. RPBE has no dispersion term, so can put a state that dispersion binds, as it does a large adsorbed molecule, far too high. The methods' agreement is therefore also counted without it. A value “on a cluster” is a hybrid's on the slab, corrected to the named method on a cluster that is cut from it, and so isn't independent of that hybrid's."], "members": [{"member": "BH₂* → BH* + H*, at two bonded surface atoms (Si–BH₂ and bare C)", "note": "Its own record says why its value may be off, so it's left out here."}, {"member": "CH₃* → CH₂* + H*, at two bonded surface atoms (Si–CH₃ and bare C)", "r²SCAN+rVV10": 1.91, "CCSD(T) on a cluster": 1.98, "HSE06-D3(BJ)": 1.92, "rev-vdW-DF2": 1.81, "RPBE": 1.86, "ωB97M-V": 2.02}, {"member": "NH₂* → NH* + H*, at two bonded surface atoms (Si–NH₂ and bare C)", "r²SCAN+rVV10": 2.23, "CCSD(T) on a cluster": 2.34, "HSE06-D3(BJ)": 2.26, "rev-vdW-DF2": 2.08, "RPBE": 2.09, "ωB97M-V": 2.36}, {"member": "PH₂* → PH* + H*, at two bonded surface atoms (Si–PH₂ and bare C)", "r²SCAN+rVV10": 1.02, "CCSD(T) on a cluster": 1.07, "HSE06-D3(BJ)": 1.01, "rev-vdW-DF2": 0.91, "RPBE": 0.95, "ωB97M-V": 1.12}, {"member": "SiH₃* → SiH₂* + H*, at two bonded surface atoms (Si–SiH₃ and bare C)", "r²SCAN+rVV10": 1.19, "CCSD(T) on a cluster": 1.27, "HSE06-D3(BJ)": 1.16, "rev-vdW-DF2": 1.09, "RPBE": 1.13, "ωB97M-V": 1.29}], "agreement": {"margin": 0.03, "all methods but CCSD(T) on a cluster and RPBE": {"on_each_member's_sign": {"agree": 4, "disagree": 0}, "on_each_pair's_order": {"agree": 6, "disagree": 0}}, "all methods": {"on_each_member's_sign": {"agree": 4, "disagree": 0}, "on_each_pair's_order": {"agree": 6, "disagree": 0}}, "HSE06-D3(BJ) against r²SCAN+rVV10": {"on_each_member's_sign": {"agree": 4, "disagree": 0}, "on_each_pair's_order": {"agree": 6, "disagree": 0}, "mean_difference": 0.0, "mean_absolute_difference_as_percent_of_the_mean_size": 1.3, "mean_absolute_difference_in_changes_between_members_as_percent_of_their_mean_size": 4.6}, "rev-vdW-DF2 against r²SCAN+rVV10": {"on_each_member's_sign": {"agree": 4, "disagree": 0}, "on_each_pair's_order": {"agree": 6, "disagree": 0}, "mean_difference": -0.115, "mean_absolute_difference_as_percent_of_the_mean_size": 7.2, "mean_absolute_difference_in_changes_between_members_as_percent_of_their_mean_size": 3.7}, "ωB97M-V against r²SCAN+rVV10": {"on_each_member's_sign": {"agree": 4, "disagree": 0}, "on_each_pair's_order": {"agree": 6, "disagree": 0}, "mean_difference": 0.11, "mean_absolute_difference_as_percent_of_the_mean_size": 6.9, "mean_absolute_difference_in_changes_between_members_as_percent_of_their_mean_size": 2.3}, "CCSD(T) on a cluster against r²SCAN+rVV10": {"on_each_member's_sign": {"agree": 4, "disagree": 0}, "on_each_pair's_order": {"agree": 6, "disagree": 0}, "mean_difference": 0.0775, "mean_absolute_difference_as_percent_of_the_mean_size": 4.9, "mean_absolute_difference_in_changes_between_members_as_percent_of_their_mean_size": 4.4}, "RPBE against r²SCAN+rVV10": {"on_each_member's_sign": {"agree": 4, "disagree": 0}, "on_each_pair's_order": {"agree": 6, "disagree": 0}, "mean_difference": -0.08, "mean_absolute_difference_as_percent_of_the_mean_size": 5.0, "mean_absolute_difference_in_changes_between_members_as_percent_of_their_mean_size": 6.4}}}, {"quantity": "the reaction energy, in eV", "methods_and_checks": ["Plane-wave PAW DFT on slabs in the DFT code, with no zero-point terms. A learned potential proposed the structures, r²SCAN+rVV10 converged them, and any other method is a single point on those. This sort of step missed our check against measurements. Against a barrier that we estimated from the measured lifetime of SiH₃ on Si(001) and an assumed prefactor, with zero-point terms added and the lowest of our mechanisms, r²SCAN+rVV10 was 0.34 eV too low (36% of its size). On the same structures the error was 0.34 eV (37%) in HSE06-D3(BJ), 0.53 eV (56%) in rev-vdW-DF2, 0.40 eV (43%) in RPBE. RPBE has no dispersion term, so can put a state that dispersion binds, as it does a large adsorbed molecule, far too high. The methods' agreement is therefore also counted without it. A value “on a cluster” is a hybrid's on the slab, corrected to the named method on a cluster that is cut from it, and so isn't independent of that hybrid's."], "members": [{"member": "BH₂* → BH* + H*, at two bonded surface atoms (Si–BH₂ and bare C)", "note": "Its own record lists a doubt. ", "r²SCAN+rVV10": -0.03, "CCSD(T) on a cluster": -0.07, "HSE06-D3(BJ)": -0.1, "rev-vdW-DF2": -0.01, "RPBE": 0.05, "ωB97M-V": -0.03}, {"member": "CH₃* → CH₂* + H*, at two bonded surface atoms (Si–CH₃ and bare C)", "r²SCAN+rVV10": 0.02, "CCSD(T) on a cluster": -0.05, "HSE06-D3(BJ)": 0.01, "rev-vdW-DF2": 0.08, "RPBE": 0.11, "ωB97M-V": -0.03}, {"member": "NH₂* → NH* + H*, at two bonded surface atoms (Si–NH₂ and bare C)", "r²SCAN+rVV10": 0.41, "CCSD(T) on a cluster": 0.38, "HSE06-D3(BJ)": 0.41, "rev-vdW-DF2": 0.41, "RPBE": 0.41, "ωB97M-V": 0.37}, {"member": "PH₂* → PH* + H*, at two bonded surface atoms (Si–PH₂ and bare C)", "r²SCAN+rVV10": -0.82, "CCSD(T) on a cluster": -0.95, "HSE06-D3(BJ)": -0.9, "rev-vdW-DF2": -0.82, "RPBE": -0.77, "ωB97M-V": -0.93}, {"member": "SiH₃* → SiH₂* + H*, at two bonded surface atoms (Si–SiH₃ and bare C)", "r²SCAN+rVV10": -0.56, "CCSD(T) on a cluster": -0.66, "HSE06-D3(BJ)": -0.68, "rev-vdW-DF2": -0.56, "RPBE": -0.51, "ωB97M-V": -0.63}], "agreement": {"margin": 0.03, "all methods but CCSD(T) on a cluster and RPBE": {"on_each_member's_sign": {"agree": 3, "disagree": 0, "too_close_to_tell": 2}, "on_each_pair's_order": {"agree": 9, "disagree": 0, "too_close_to_tell": 1}}, "all methods": {"on_each_member's_sign": {"agree": 3, "disagree": 2}, "on_each_pair's_order": {"agree": 9, "disagree": 0, "too_close_to_tell": 1}}, "HSE06-D3(BJ) against r²SCAN+rVV10": {"on_each_member's_sign": {"agree": 3, "disagree": 0, "too_close_to_tell": 2}, "on_each_pair's_order": {"agree": 10, "disagree": 0}, "mean_difference": -0.056, "mean_absolute_difference_as_percent_of_the_mean_size": 15.2, "mean_absolute_difference_in_changes_between_members_as_percent_of_their_mean_size": 10.2}, "rev-vdW-DF2 against r²SCAN+rVV10": {"on_each_member's_sign": {"agree": 3, "disagree": 0, "too_close_to_tell": 2}, "on_each_pair's_order": {"agree": 10, "disagree": 0}, "mean_difference": 0.016, "mean_absolute_difference_as_percent_of_the_mean_size": 4.3, "mean_absolute_difference_in_changes_between_members_as_percent_of_their_mean_size": 4.6}, "ωB97M-V against r²SCAN+rVV10": {"on_each_member's_sign": {"agree": 3, "disagree": 0, "too_close_to_tell": 2}, "on_each_pair's_order": {"agree": 9, "disagree": 0, "too_close_to_tell": 1}, "mean_difference": -0.054, "mean_absolute_difference_as_percent_of_the_mean_size": 14.7, "mean_absolute_difference_in_changes_between_members_as_percent_of_their_mean_size": 8.2}, "CCSD(T) on a cluster against r²SCAN+rVV10": {"on_each_member's_sign": {"agree": 3, "disagree": 0, "too_close_to_tell": 2}, "on_each_pair's_order": {"agree": 9, "disagree": 0, "too_close_to_tell": 1}, "mean_difference": -0.074, "mean_absolute_difference_as_percent_of_the_mean_size": 20.1, "mean_absolute_difference_in_changes_between_members_as_percent_of_their_mean_size": 8.6}, "RPBE against r²SCAN+rVV10": {"on_each_member's_sign": {"agree": 3, "disagree": 0, "too_close_to_tell": 2}, "on_each_pair's_order": {"agree": 10, "disagree": 0}, "mean_difference": 0.054, "mean_absolute_difference_as_percent_of_the_mean_size": 14.7, "mean_absolute_difference_in_changes_between_members_as_percent_of_their_mean_size": 6.9}}}]}